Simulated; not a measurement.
{"formula": "Sr2FeGa3", "space_group": "P6_3/mmc", "property": "altermagnetism and spin splitting", "method": {"name": "r²SCAN", "program": "dft", "known_error": "Its classing of a given order agreed with a second analysis for all 137 antiferromagnets in our tests, and r²SCAN overstated the largest splitting by 40% in the one metal that we set against photoemission (Yang et al., arXiv:2405.12575)."}, "notes": ["These values belong to the calculated collinear order, which may well not be the real one, and another order would have others.", "In the calculated order, spins are opposed in all of the Fe–Fe pairs at 4.21 Å and in none at 6.09 Å. The real crystal's pattern can be another.", "The remaining notes are on the crystal's structure and ground state.", "r²SCAN puts the magnetic metals Cr, Fe and Co too low in energy beside many of their compounds, so one that has been made can seem unstable, most of all where that element is among its competing phases.", "r²SCAN can give a metal moments that are too large, or that the real one lacks, and can choose the wrong order."], "caution": "The crystal's structure or ground state is in some doubt; see the notes after the results.", "values": {"is_altermagnet": true, "largest_spin_moment_within_a_sphere_μB": 2.78, "wave_type": "g", "mean_splitting_in_the_top_1_eV_of_filled_states_eV": 0.04, "mean_splitting_in_the_bottom_1_eV_of_empty_states_eV": 0.061, "largest_splitting_in_those_filled_states_eV": 0.301, "largest_spin_polarisation_of_a_current_percent": 0, "is_clearly_below_other_sorts_of_order": false, "best_other_order_less_best_altermagnet_meV_per_magnetic_atom": 0.7}, "structure": {"cell": {"a": 6.092, "c": 8.421}, "sites": [["Sr", "4f", "1/3", "2/3", 0.0479], ["Fe", "2a", 0, 0, 0], ["Ga", "6h", 0.8549, 0.7098, 0.25]], "relaxed_in": "r²SCAN", "starting_structure": "a guess, made by putting other elements into a known structure and scaling its cell"}, "ground_state": {"method": "r²SCAN", "program": "dft", "energy_above_hull_meV_per_atom": 192, "magnetic_order": "antiferromagnetic", "kind_of_order_is_decided_in_this_method": false}, "notes_on_the_results": {"notes": ["It is an altermagnet, of g-wave type. No translation or inversion takes one spin's atoms to the other's, but a sixfold screw rotation does. So the two spins' bands are split, with a sign that changes across four surfaces through Γ. Of the orders that were searched, the best that isn't an altermagnet lies within 4 meV per Fe of it, which is too close to rank. An order that alternates from cell to cell is no altermagnet. For each of the 3 distinct ways to double the cell, the one that is most like this order was also run, with no atom moved from this order's own relaxed structure. The lowest of those, which alternates across the (001) planes, lies 4.2 meV per Fe higher. The energy that is given for the best other order counts the lowest of the doubled cells too.", "The splittings leave out spin–orbit coupling, and are between each band and the same band of the other spin at its k-point. A mean splitting is over a mesh of 251 k-points that is skewed to keep off the planes where symmetry allows no splitting. The largest splitting found in the top 1 eV of the filled states is 0.30 eV, between −0.93 and −0.62 eV from the Fermi level, at a point near k = (0.27, 0, 0.25). Bands are paired in order of energy, which understates a splitting where they cross. By its symmetry, a current is unpolarised in every direction. Here k is in the reciprocal axes of the conventional cell.", "The remaining notes are on the crystal's structure and ground state.", "The magnetic order is undecided, since the lowest states are too close to rank with confidence."]}, "run_times": {"this_property": ["r²SCAN single point with band energies (12 atoms, 384 k-points, bands at 125 k-points, spin-polarised): 32 s on 16 vCPUs (AMD EPYC).", "r²SCAN single point, 4 runs (spin-polarised): from 14 s (12 atoms, 6×6×6 k-mesh) to 29 s (24 atoms, 108 k-points) on 16 vCPUs (AMD EPYC), summing to 87 s.", "Together these used 32 vCPU-minutes."]}}